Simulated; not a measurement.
{"formula": "GeSb4Se7", "space_group": "P-3m1", "property": "Seebeck coefficient against doping and temperature", "of": {"carriers": "holes"}, "method": {"name": "Boltzmann equation at a constant relaxation time, on r²SCAN's bands with spin–orbit coupling and without rVV10", "program": "The DFT code and BoltzTraP2 26.3.1", "known_error": "In our tests on 18 doped crystals with gaps under 1 eV in r²SCAN, it missed 76 measured coefficients by 24 μV/K in the median, and nine in ten by under 100."}, "notes": ["BoltzTraP2 interpolated the bands from 53 k-points that symmetry leaves distinct, and misses further points near the edges by about 13 meV.", "The undoped values hang on the gap, and the coefficient above all on the assumption that electrons and holes have the same relaxation time. At 300 K they hold only for a perfect crystal, since a real one's defects can outnumber so few carriers.", "Each mass is that of one parabolic band with as many holes and the same conductivity or Seebeck coefficient. Those are of the holes alone, and count the undoped crystal's own among them.", "The values without an axis are for grains of all orientations side by side.", "While one sign of carrier conducts, the coefficient depends on how the relaxation time changes with energy, and not on its length. The second set of values has scattering in proportion to the density of states, which in doped crystals missed measurements by more, nearly always falling short, and sometimes had the wrong sign.", "Doping only moves the Fermi level in the static crystal's bands, which is crude at 10²¹ per cm³. Phonon drag and polarons are left out, and whether the crystal can be so doped or so heated isn't calculated.", "The remaining notes are on the crystal's structure and ground state.", "The ground state's two gaps alone don't show whether spin–orbit coupling has inverted the bands."], "caution": "Some of these results are doubtful; see the notes after them.", "values": {"seebeck_coefficient_microvolt_per_K": null}, "structure": {"cell": {"a": 4.017, "c": 22.573}, "sites": [["Ge", "1a", 0, 0, 0], ["Sb", "2d", "1/3", "2/3", 0.1544], ["Sb", "2d", "1/3", "2/3", 0.4166], ["Se", "1b", 0, 0, 0.5], ["Se", "2c", 0, 0, 0.2228], ["Se", "2d", "1/3", "2/3", 0.6521], ["Se", "2d", "1/3", "2/3", 0.9298]], "relaxed_in": "r²SCAN+rVV10", "starting_structure": "a calculated one from the Alexandria database"}, "ground_state": {"method": "r²SCAN+rVV10", "program": "dft", "energy_above_hull_meV_per_atom": 25, "magnetic_order": "none"}, "notes_on_the_results": {"notes": ["The interpolation misses further points near the edges by about 13 meV, which is more than our check allows. So the figures are only a guide, and aren't counted as this crystal's values.", "The undoped crystal's own electrons and holes change the coefficient by 10 μV/K or more up to 10¹⁹ per cm³ at 600 K and up to 10¹⁹ at 900 K, and the second set's often at heavier doping and lower temperature too. Those values hang on the gap, and on giving electrons and holes the same relaxation time. r²SCAN usually makes a gap too narrow.", "The bands have a gap of 0.15 eV, against a gap of 0.25 eV without spin–orbit coupling.", "Within 0.3 eV of their top, the valence bands have maxima at A (one valley) and at a point near k = (0.29, 0, 0.21) (6 valleys, 0.22 eV lower). Here k is in the reciprocal axes of the conventional cell. Valleys with a barrier of under 15 meV between them count as one.", "The highest power factor is sought among the dopings of 10¹⁷ to 10²¹ per cm³ that give the coefficient the carriers' own sign, and leave the Fermi level within 0.5 eV of the gap. At 300 K its coefficient is under 100 μV/K in size, so the carriers' own conduction of heat would leave a poor thermoelectric.", "The remaining notes are on the crystal's structure and ground state.", "In r²SCAN+rVV10, a gap as narrow as this crystal's is often half the real one, or less."]}, "run_times": {"this_property": ["r²SCAN single point, 2 runs (12 atoms): 6 s (36 k-points) and 10 s (162 k-points) on 4 vCPUs (AMD EPYC).", "r²SCAN single point with band energies (12 atoms, 144 k-points, bands at 71 k-points): 12 s on 16 vCPUs (AMD EPYC).", "r²SCAN single point with band energies, 2 runs (12 atoms, 144 k-points): 10 s (bands at 3 k-points) and 12 s (bands at 20 k-points) on 4 vCPUs (AMD EPYC).", "r²SCAN+SOC single point with band energies, 3 runs (12 atoms, 98 k-points): from 18 s (bands at 10 k-points) to 34 s (bands at 47 k-points) on 16 vCPUs (AMD EPYC), summing to 77 s.", "BoltzTraP2, band interpolation and Boltzmann transport (12 atoms, 12 bands, 53 irreducible k-points): 5 s on 4 vCPUs (AMD EPYC).", "BoltzTraP2, band interpolation and search for valleys (12 atoms, 12 bands, 53 irreducible k-points): 3 s on 4 vCPUs (AMD EPYC).", "Together these used 27 vCPU-minutes."]}}